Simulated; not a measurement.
{"material": "ZrO2 with Co on 9.38% of the cation sites and compensating vacancies on 4.69% of the O sites, stress-free", "wanted": "its permittivity, stiffness and piezoelectric constants", "series": ["ZrO2 with 3 X on cation sites and 3 anion vacancies, in a cell of 32 formula units, stress-free: the element X changes", "Fluorite oxides with 3 Co on cation sites and 3 anion vacancies, in a cell of 32 formula units, stress-free: the host changes", "ZrO2 with n Co on cation sites and n anion vacancies, in a cell of 32 formula units, stress-free: the number n changes"], "method": "Plane-wave PAW DFT in our DFT code, at 0 K, in a neutral periodic cell of 32 formula units, Zr29Co3O61, with a smooth cutoff centred at 570 eV (510 in HSE06). Structures were searched with the learned potential PET-MAD, and relaxed on the forces of r²SCAN+rVV10. The cations are in one fixed quasi-random arrangement. Vacancies and guest anions are on the lowest sites that a search of each stress-free phase found. The search for the tetragonal phase leans against forms in which Hf and Zr lose their eighth bond, so such a form can lie lower. The cell's edges are relaxed and its angles held, but for the monoclinic one. The moments of Co start high and parallel, and there is no Hubbard U. Values in r²SCAN, PBEsol, LDA and HSE06 are each relaxed again in that functional, on its own lattice. Gaps are between the last filled and the first empty level on four k-points that include Γ, after a search for lower electronic states. Optical permittivities and Born charges are by perturbation theory, on k-points that our DFT code refines. The ions' harmonic response, the stiffness and the Berry phases are by finite differences on the k-point (¼, ¼, ¼), and in HSE06 on those four points.", "definitions": "Permittivities are relative and at fixed strain, stiffnesses are at fixed field, and piezoelectric constants are the proper ones. All are those of one domain, with no part from moving walls, hopping defects or a change of phase. Axes 1, 2 and 3 are x, y and z, which lie along or near each cell's a, b and c. In the polar phase a is the long axis, and c points along the polarisation as counted from the fluorite structure. The tetragonal phase has a cell like the fluorite's, and its fourfold axis is that of its largest shift, which is usually a. d33f is along c, with the plane across it clamped. A mean is a third of the trace. The effective polar frequency is that at which one vibration with all the Born charges' strength would give the ions' part of the permittivity. The shifts are means along axis 3, for a field or a strain along it, and linearity is tested only there. Coordinations are Hoppe's effective ones.", "known_errors": ["Mean errors of r²SCAN+rVV10 against measurements at room temperature, with marks that were set beforehand: monoclinic and polar fluorites' static permittivity, 17% on 4 values (mark 25%); bulk yttria-stabilised zirconia's static permittivity, 21% on 4 values (mark 20%) and 44% on 1 change with doping, which misses; doped tetragonal and cubic films' static permittivity, 41% on 6 values (mark 25%), which misses; yttria-stabilised zirconia's optical permittivity, 9% on 1 value (mark 10%).", "For HfO2 and its alloys alone, the sizes were off by these amounts: static permittivity −31 to +145% (8 values).", "For ZrO2 and its alloys alone, the sizes were off by these amounts: static permittivity −11 to +27% (6 values); optical permittivity +9% (1 value).", "Laboratories differ by up to about half on these permittivities. Stiffnesses, piezoelectric constants, strained films and uncompensated vacancies weren't checked against measurements.", "Against denser k-meshes, in one or two doped cells, the semilocal permittivities, stiffnesses and e33 moved by 0.2% at most, and the shears' e by under 2%, but the one k-point splits tetragonal HfO2's two equal principal values by up to 6%.", "In 16 polar cells VASP, along our DFT code's patterns of shifts, differed on average by 2.9% in the ions' part of ε33, 3.7% in e33 and 0.6% in C33.", "In 3 doped hafnias, the standard deviation between two or three quasi-random arrangements was 0 to 2% in the monoclinic phase's mean static permittivity, 1 to 5% in the polar one's, 18 to 39% in the tetragonal one's and 7 to 43% in e33.", "In 5 doped zirconias, the standard deviation between two or three quasi-random arrangements was 0 to 1% in the monoclinic phase's mean static permittivity, 1 to 10% in the polar one's, 2 to 7% in the tetragonal one's and 3 to 32% in e33."], "doubts": ["Some of these results are doubtful; see the notes after them."], "phases": {"polar orthorhombic (Pca2₁)": {"mean_static_permittivity": {"r²SCAN+rVV10": 23.7, "r²SCAN": 24.2, "PBEsol": 25.1, "HSE06": 23.3}, "static_permittivity_11_22_33": {"r²SCAN+rVV10": [21.3, 24.0, 26.0], "r²SCAN": [21.8, 24.7, 26.2], "PBEsol": [22.7, 25.8, 26.8], "HSE06": [21.0, 23.7, 25.1]}, "mean_optical_permittivity": {"r²SCAN+rVV10": 5.01, "r²SCAN": 4.98, "PBEsol": 5.61, "HSE06": 4.57}, "e33_C_per_m2": {"r²SCAN+rVV10": -0.76, "r²SCAN": -0.65, "PBEsol": -0.74, "HSE06": -0.63}, "e31_C_per_m2": {"r²SCAN+rVV10": -0.47, "r²SCAN": -0.75, "PBEsol": -0.48, "HSE06": -0.85}, "e32_C_per_m2": {"r²SCAN+rVV10": -1.2, "r²SCAN": -1.15, "PBEsol": -1.12, "HSE06": -1.08}, "e15_C_per_m2": {"r²SCAN+rVV10": -0.02, "r²SCAN": -0.09, "PBEsol": -0.05, "HSE06": -0.12}, "e24_C_per_m2": {"r²SCAN+rVV10": 0.65, "r²SCAN": 0.61, "PBEsol": 0.63, "HSE06": 0.54}, "d33_pm_per_V": {"r²SCAN+rVV10": -1.0, "r²SCAN": -0.5, "PBEsol": -1.1, "HSE06": -0.4}, "d31_pm_per_V": {"r²SCAN+rVV10": 1.0, "r²SCAN": -0.7, "PBEsol": 0.7, "HSE06": -1.4}, "d32_pm_per_V": {"r²SCAN+rVV10": -3.3, "r²SCAN": -2.8, "PBEsol": -3.1, "HSE06": -2.3}, "d15_pm_per_V": {"r²SCAN+rVV10": 0.2, "r²SCAN": -1.2, "PBEsol": -0.5, "HSE06": -1.7}, "d24_pm_per_V": {"r²SCAN+rVV10": 11.2, "r²SCAN": 10.0, "PBEsol": 10.9, "HSE06": 8.3}, "d33f_pm_per_V": {"r²SCAN+rVV10": -2.02, "r²SCAN": -1.79, "PBEsol": -2.08, "HSE06": -1.68}, "C11_C22_C33_GPa": {"r²SCAN+rVV10": [322, 350, 354], "r²SCAN": [313, 347, 352], "PBEsol": [313, 333, 337], "HSE06": [315, 359, 364]}, "C23_C13_C12_GPa": {"r²SCAN+rVV10": [136, 118, 142], "r²SCAN": [134, 112, 133], "PBEsol": [133, 118, 139], "HSE06": [135, 110, 131]}, "C44_C55_C66_GPa": {"r²SCAN+rVV10": [63, 68, 88], "r²SCAN": [64, 65, 86], "PBEsol": [60, 66, 85], "HSE06": [67, 66, 88]}, "Hill_bulk_and_shear_moduli_GPa": {"r²SCAN+rVV10": [200, 83], "r²SCAN": [195, 83], "PBEsol": [195, 80], "HSE06": [197, 86]}, "gap_eV": {"r²SCAN+rVV10": 1.88, "r²SCAN": 1.89, "PBEsol": 0.42, "LDA": 0.09, "HSE06": 4.27}, "lattice_constants_A": {"r²SCAN+rVV10": [5.236, 5.051, 5.106], "r²SCAN": [5.252, 5.062, 5.119], "PBEsol": [5.226, 5.036, 5.092], "LDA": [5.179, 4.997, 5.051], "HSE06": [5.236, 5.051, 5.106]}, "no_value": {"LDA": "Its gap is under 0.3 eV, so no response was calculated."}, "what_explains_them_in_r²SCAN+rVV10": {"volume_per_cation_site_A3": 33.76, "density_g_per_cm3": 5.838, "by_element": {"Co": {"coordination": 5.2, "bond_A": 2.074, "bader_charge_e": 1.37, "mean_born_charge_e": 2.25, "shift_against_O_pm_per_MV_per_cm": 0.69, "shift_against_O_pm_per_percent_of_strain": -1.09}, "Zr": {"coordination": 6.5, "bond_A": 2.133, "bader_charge_e": 2.68, "mean_born_charge_e": 5.3, "shift_against_O_pm_per_MV_per_cm": 0.94, "shift_against_O_pm_per_percent_of_strain": -0.64}, "O": {"coordination": 3.4, "bond_A": 2.13, "bader_charge_e": -1.34, "mean_born_charge_e": -2.63}}, "largest_shear_stress_that_the_held_shape_leaves_GPa": 1.6, "anions'_mean_polar_shift_A": 0.205, "moment_muB": 9.0, "vacancies'_and_guest_anions'_sites": [{"what": "anion vacancy", "bonded_sites": ["Co", "Zr", "Zr"], "nearest_dopant_A": 2.1, "nearest_vacancy_A": 2.7}, {"what": "anion vacancy", "bonded_sites": ["Co", "Zr", "Zr"], "nearest_dopant_A": 2.0, "nearest_vacancy_A": 5.2}, {"what": "anion vacancy", "bonded_sites": ["Zr", "Zr", "Zr"], "nearest_dopant_A": 4.7, "nearest_vacancy_A": 2.7}], "effective_polar_frequency_per_cm": 304, "ions'_part_of_the_permittivity_33": {"linear": 21.0, "between fields of ±1 MV/cm": 21.1}, "with_the_ions_clamped": {"e33_C_per_m2": 0.45, "C33_GPa": 402}, "ions'_part_of_e33_C_per_m2": {"linear": -1.21, "between strains of ±0.5%": -1.21}}}, "tetragonal (P4₂/nmc)": {"mean_static_permittivity": {"r²SCAN+rVV10": 32.8, "r²SCAN": 34.9, "HSE06": 33.5}, "static_permittivity's_principal_values": {"r²SCAN+rVV10": [21.4, 35.1, 41.9], "r²SCAN": [21.6, 36.4, 46.8], "HSE06": [21.5, 33.9, 45.2]}, "mean_optical_permittivity": {"r²SCAN+rVV10": 5.06, "r²SCAN": 5.03, "HSE06": 4.63}, "Hill_bulk_and_shear_moduli_GPa": {"r²SCAN+rVV10": [193, 73]}, "gap_eV": {"r²SCAN+rVV10": 1.56, "r²SCAN": 1.58, "PBEsol": 0.22, "LDA": 0.02, "HSE06": 4.33}, "lattice_constants_A": {"r²SCAN+rVV10": [5.146, 5.074, 5.073], "r²SCAN": [5.165, 5.086, 5.085], "PBEsol": [5.133, 5.059, 5.06], "LDA": [5.075, 5.014, 5.02], "HSE06": [5.144, 5.073, 5.072]}, "share_of_Hf_and_Zr_with_eight_bonds_of_those_that_vacancies_allow": {"r²SCAN+rVV10": 0.83, "r²SCAN": 0.72, "PBEsol": 0.77, "LDA": 0.99, "HSE06": 0.72}, "no_value": {"PBEsol": "Its gap is under 0.3 eV, so no response was calculated.", "LDA": "Its gap is under 0.3 eV, so no response was calculated."}, "what_explains_them_in_r²SCAN+rVV10": {"volume_per_cation_site_A3": 33.11, "density_g_per_cm3": 5.953, "by_element": {"Co": {"coordination": 5.3, "bond_A": 2.11, "bader_charge_e": 1.37, "mean_born_charge_e": 2.28, "shift_against_O_pm_per_MV_per_cm": 1.35}, "Zr": {"coordination": 6.7, "bond_A": 2.15, "bader_charge_e": 2.69, "mean_born_charge_e": 5.36, "shift_against_O_pm_per_MV_per_cm": 1.41}, "O": {"coordination": 3.5, "bond_A": 2.149, "bader_charge_e": -1.34, "mean_born_charge_e": -2.66}}, "largest_shear_stress_that_the_held_shape_leaves_GPa": 0.6, "anions'_mean_tetragonal_shift_along_a_b_c_A": [0.21, 0.01, 0.05], "moment_muB": 9.0, "vacancies'_and_guest_anions'_sites": [{"what": "anion vacancy", "bonded_sites": ["Co", "Zr", "Zr", "Zr"], "nearest_dopant_A": 2.1, "nearest_vacancy_A": 5.7}, {"what": "anion vacancy", "bonded_sites": ["Co", "Zr", "Zr", "Zr"], "nearest_dopant_A": 2.1, "nearest_vacancy_A": 3.6}, {"what": "anion vacancy", "bonded_sites": ["Co", "Zr", "Zr", "Zr"], "nearest_dopant_A": 2.1, "nearest_vacancy_A": 3.6}], "effective_polar_frequency_per_cm": 252, "ions'_part_of_the_permittivity_33": {"linear": 34.3, "between fields of ±1 MV/cm": 34.7}}}, "monoclinic (P2₁/c)": {"mean_static_permittivity": {"r²SCAN+rVV10": 18.8, "r²SCAN": 19.1, "PBEsol": 19.7, "HSE06": 18.4}, "static_permittivity's_principal_values": {"r²SCAN+rVV10": [16.5, 19.5, 20.3], "r²SCAN": [16.7, 20.0, 20.7], "PBEsol": [17.3, 20.6, 21.3], "HSE06": [16.2, 19.2, 19.8]}, "mean_optical_permittivity": {"r²SCAN+rVV10": 4.82, "r²SCAN": 4.8, "PBEsol": 5.37, "HSE06": 4.41}, "Hill_bulk_and_shear_moduli_GPa": {"r²SCAN+rVV10": [182, 80]}, "gap_eV": {"r²SCAN+rVV10": 1.98, "r²SCAN": 2.03, "PBEsol": 0.7, "LDA": 0.29, "HSE06": 4.24}, "lattice_constants_A": {"r²SCAN+rVV10": [5.306, 5.144, 5.156], "r²SCAN": [5.323, 5.159, 5.17], "PBEsol": [5.296, 5.133, 5.152], "LDA": [5.251, 5.092, 5.11], "HSE06": [5.308, 5.153, 5.155]}, "no_value": {"LDA": "Its gap is under 0.3 eV, so no response was calculated."}, "what_explains_them_in_r²SCAN+rVV10": {"angles_deg": [90.0, 90.0, 99.0], "volume_per_cation_site_A3": 34.74, "density_g_per_cm3": 5.673, "by_element": {"Co": {"coordination": 5.7, "bond_A": 2.118, "bader_charge_e": 1.37, "mean_born_charge_e": 2.24, "shift_against_O_pm_per_MV_per_cm": 0.58}, "Zr": {"coordination": 6.5, "bond_A": 2.13, "bader_charge_e": 2.67, "mean_born_charge_e": 5.22, "shift_against_O_pm_per_MV_per_cm": 0.57}, "O": {"coordination": 3.4, "bond_A": 2.131, "bader_charge_e": -1.34, "mean_born_charge_e": -2.59}}, "largest_shear_stress_that_the_held_shape_leaves_GPa": 0.6, "moment_muB": 9.0, "vacancies'_and_guest_anions'_sites": [{"what": "anion vacancy", "bonded_sites": ["Co", "Zr", "Zr"], "nearest_dopant_A": 2.0, "nearest_vacancy_A": 6.2}, {"what": "anion vacancy", "bonded_sites": ["Co", "Zr", "Zr"], "nearest_dopant_A": 2.0, "nearest_vacancy_A": 3.9}, {"what": "anion vacancy", "bonded_sites": ["Co", "Zr", "Zr"], "nearest_dopant_A": 2.1, "nearest_vacancy_A": 3.9}], "effective_polar_frequency_per_cm": 346, "ions'_part_of_the_permittivity_33": {"linear": 14.5, "between fields of ±1 MV/cm": 14.6}}}}, "changes": {"from": "ZrO2, stress-free", "the polar phase's mean static permittivity": {"r²SCAN+rVV10": -1.3, "r²SCAN": -1.6, "PBEsol": -1.3, "HSE06": -1.5, "methods_agree_on_the_sign": "yes"}, "the polar phase's e33, in C/m²": {"r²SCAN+rVV10": 0.9, "r²SCAN": 0.83, "PBEsol": 0.82, "HSE06": 0.78, "methods_agree_on_the_sign": "yes"}, "the polar phase's d33 with its plane clamped, in pm/V": {"r²SCAN+rVV10": 2.41, "r²SCAN": 2.11, "PBEsol": 2.21, "HSE06": 1.88, "methods_agree_on_the_sign": "yes"}, "the tetragonal phase's mean static permittivity": {"r²SCAN+rVV10": -15.9, "r²SCAN": -21.9, "HSE06": -18.8, "methods_agree_on_the_sign": "yes"}, "the monoclinic phase's mean static permittivity": {"r²SCAN+rVV10": -1.0, "r²SCAN": -1.0, "PBEsol": -0.9, "HSE06": -0.8, "methods_agree_on_the_sign": "yes"}}, "r²SCAN+rVV10_structure_of_the_polar_phase": {"cell_A": [[10.472, 0.0, 0.0], [0.0, 10.102, 0.0], [0.0, 0.0, 10.212]], "fractional_positions": {"Co": "0.9976 0.9926 0.9881; 0.7961 0.4857 0.7367; 0.4744 0.4998 0.4884", "Zr": "0.9800 0.9921 0.5053; 0.0144 0.7578 0.7581; 0.0172 0.7656 0.2494; 0.9794 0.4901 0.0017; 0.9908 0.4961 0.4996; 0.0112 0.2523 0.7567; 0.0170 0.2546 0.2522; 0.7631 0.9795 0.7605; 0.7626 0.9825 0.2516; 0.7448 0.7597 0.0108; 0.7356 0.7532 0.5015; 0.7675 0.4906 0.2608; 0.7314 0.2636 0.0073; 0.7440 0.2742 0.5258; 0.4928 0.9728 0.9739; 0.4861 0.9981 0.5006; 0.4924 0.7404 0.7165; 0.5147 0.7553 0.2463; 0.4821 0.4898 0.0059; 0.5012 0.2668 0.7391; 0.5124 0.2744 0.2611; 0.2607 0.9928 0.7499; 0.2734 0.9935 0.2430; 0.2327 0.7588 0.0021; 0.2316 0.7641 0.5003; 0.2649 0.4926 0.7508; 0.2629 0.4932 0.2513; 0.2289 0.2541 0.0036; 0.2359 0.2634 0.5009", "O": "0.8650 0.8501 0.8768; 0.8802 0.8543 0.6298; 0.8704 0.8530 0.3789; 0.8805 0.8776 0.1267; 0.9164 0.5988 0.8326; 0.8220 0.5883 0.5628; 0.9364 0.5918 0.3187; 0.8160 0.5897 0.0798; 0.8588 0.3503 0.8811; 0.9004 0.3563 0.6249; 0.8680 0.3558 0.3808; 0.8812 0.3522 0.1302; 0.9197 0.0925 0.8291; 0.8150 0.0936 0.5867; 0.9118 0.0982 0.3276; 0.6178 0.8297 0.8609; 0.6273 0.8923 0.6221; 0.6207 0.9029 0.3705; 0.6356 0.8970 0.1140; 0.5757 0.6489 0.5662; 0.6854 0.6652 0.3164; 0.5722 0.6566 0.0688; 0.5898 0.3446 0.9039; 0.6578 0.3753 0.6682; 0.6238 0.3806 0.3887; 0.6285 0.4003 0.1335; 0.6711 0.0888 0.9135; 0.5745 0.1633 0.5674; 0.6773 0.1567 0.1877; 0.3642 0.8540 0.8678; 0.3768 0.8684 0.6171; 0.3683 0.8608 0.3698; 0.3902 0.8528 0.1162; 0.4505 0.5805 0.8263; 0.3296 0.6205 0.5986; 0.4314 0.5920 0.3125; 0.3143 0.5870 0.0705; 0.3529 0.3546 0.8736; 0.3854 0.3686 0.6210; 0.3635 0.3599 0.3745; 0.3831 0.3503 0.1277; 0.4423 0.0830 0.8079; 0.3220 0.1014 0.5746; 0.4451 0.0981 0.3225; 0.3460 0.0940 0.0633; 0.1184 0.8917 0.8756; 0.1297 0.8973 0.6259; 0.1148 0.9013 0.3759; 0.1452 0.8888 0.1309; 0.1790 0.6542 0.8290; 0.0711 0.6605 0.5787; 0.1806 0.6595 0.3290; 0.0632 0.6608 0.0736; 0.1073 0.3907 0.8763; 0.1404 0.3975 0.6246; 0.1166 0.3927 0.3739; 0.1316 0.3927 0.1256; 0.1816 0.1568 0.8251; 0.0687 0.1582 0.5721; 0.1863 0.1580 0.3184; 0.0653 0.1523 0.0766"}}, "notes_on_the_results": {"doubts": ["In PBEsol the polar phase's gap is under 0.6 eV, where a functional's error in the gap can weigh heavily on the responses.", "In r²SCAN, PBEsol and HSE06 the tetragonal cell has distorted with the cell's own period, and only 72 to 77% of the Hf and Zr that could have eight bonds keep them. That can halve its permittivity. The other methods are in a less distorted form."]}, "run_times": ["one phase's search with PET-MAD, and its r²SCAN+rVV10 relaxations in our DFT code, 6 runs (93 atoms): 2,913 to 9,860 s each on 8 vCPUs (AMD EPYC).", "r²SCAN+rVV10 relaxations and responses to fields and strains, for 3 phases, in our DFT code (93 atoms): 665 s on one H200.", "the phases relaxed again in r²SCAN, in our DFT code, with steps from PET-MAD (93 atoms): 953 s on 8 vCPUs (AMD EPYC).", "r²SCAN relaxations and responses to fields and strains, for 3 phases, in our DFT code (93 atoms): 434 s on one H200.", "the phases relaxed again in PBEsol, in our DFT code, with steps from PET-MAD (93 atoms): 443 s on 8 vCPUs (AMD EPYC).", "PBEsol relaxations and responses to fields and strains, for 3 phases, in our DFT code (93 atoms): 213 s on one H200.", "the phases relaxed again in LDA, in our DFT code, with steps from PET-MAD (93 atoms): 876 s on 8 vCPUs (AMD EPYC).", "LDA relaxations and responses to fields and strains, for 3 phases, in our DFT code (93 atoms): 32 s on one H200.", "HSE06 relaxations and responses to fields and strains, for 3 phases, in our DFT code (93 atoms): 1,383 s on one H200."]}